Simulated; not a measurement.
{"formula": "Fe2CoGa", "space_group": "F-43m", "property": "relaxed structure and ground state", "method": {"name": "PBE+D3", "program": "dft", "in_general": "The crystal is relaxed with density functional theory in a plane-wave PAW code, using PBE+D3, with spin. That is PBE, a GGA functional, with the D3(BJ) correction for dispersion forces. DFT starts from a learned potential's guess (PET-MAD or PET-OMat) where that lies near the starting structure, and from the starting structure too where the guess goes far. A few collinear magnetic orders are tried wherever a moment survives, and the relaxation keeps the starting symmetry unless such an order lowers it. All this is at 0 K, for perfectly ordered crystals, without zero-point energy, spin–orbit coupling or a Hubbard U."}, "values": {"volume_Å3_per_atom": 11.38, "density_g_per_cm3": 8.77, "formation_energy_eV_per_atom": -0.178, "band_gap_eV": 0.0, "magnetic_order": "ferromagnetic", "net_spin_moment_μB_per_formula_unit": 5.05, "largest_atomic_spin_moment_μB": 2.55}, "structure": {"cell": {"a": 5.667}, "sites": [["Fe", "4a", 0, 0, 0], ["Fe", "4c", 0.25, 0.25, 0.25], ["Co", "4b", 0.5, 0.5, 0.5], ["Ga", "4d", 0.75, 0.75, 0.75]], "relaxed_in": "PBE+D3", "starting_structure": "a calculated one from the Materials Project", "before_relaxation": {"space_group": "F-43m", "cell": {"a": 5.711}, "sites": [["Fe", "4a", 0, 0, 0], ["Fe", "4c", 0.25, 0.25, 0.25], ["Co", "4b", 0.5, 0.5, 0.5], ["Ga", "4d", 0.75, 0.75, 0.75]]}}, "notes_on_the_results": {"notes": ["Relaxed Fe₂CoGa: space group F-43m, 4 atoms in the primitive cell, 11.38 Å³ per atom, 8.77 g/cm³", "Neighbours: Fe1 has 4 Fe at 2.45 Å, 4 Ga at 2.45 Å and 6 Co at 2.83 Å. Fe2 has 4 Fe at 2.45 Å, 4 Co at 2.45 Å and 6 Ga at 2.83 Å. Co has 10 Fe (4 at 2.45 and 6 at 2.83 Å) and 4 Ga at 2.45 Å. Ga has 10 Fe (4 at 2.45 and 6 at 2.83 Å) and 4 Co at 2.45 Å.", "Formation energy: −0.178 eV per atom, from ferromagnetic bcc Fe (space group Im-3m), ferromagnetic hcp Co (space group P6_3/mmc) and α-Ga (space group Cmce).", "Magnetism: ferromagnetic, with a net moment of 5.05 μB per formula unit (μ₀M = 1.293 T). The moments within atomic spheres, whose radii are about 0.4 of each atom's shortest bond and so grow with it, are Fe1 1.63, Fe2 2.55, Co 1.07, Ga −0.05 μB.", "This is the lowest state found from 17 collinear starts. On the structure relaxed from parallel spins, rougher runs with fewer k-points give the states these energies in meV per Fe or Co atom, by the share of pairs that are opposed: parallel, 0; 1/4 of Fe1–Fe2 at 2.45 Å and 1/3 of Co–Fe1 at 2.83 Å (0.8 μB on Co), +78; 1/4 of Fe1–Fe2 at 2.45 Å and half of Co–Fe1 at 2.83 Å (0.8 μB on Co), +82. With each relaxed and with the full k-points, the best other state lies 80 meV per Fe or Co atom higher. The list leaves out further states, from +119 up.", "Band gap (PBE+D3): none, so it is a metal. The density of states at the Fermi level, averaged over about 0.1 eV, is 0.83 per eV per atom. Its spin polarisation is 39%, in favour of the minority spin."]}, "run_times": {"this_calculation": ["The learned potential PET-OMat, first guess at the structure, which DFT may not use (4 atoms): 11 s on 4 vCPUs (AMD EPYC).", "PBE+D3 single point, 11 runs: from 4 s (4 atoms, 6×6×6 k-mesh, spin-polarised) to 28 s (8 atoms, 432 k-points, spin-polarised, light settings) on 4 vCPUs (Intel Xeon), summing to 2.3 min.", "PBE+D3 relaxation, 2 runs (4 atoms, spin-polarised): 12 s (9×9×9 k-mesh, 4 steps) and 39 s (17×17×17 k-mesh, 5 steps) on 4 vCPUs (Intel Xeon).", "PBE+D3 relaxation (8 atoms, 500 k-points, spin-polarised, 6 steps): 7 s on 16 vCPUs (AMD EPYC).", "PBE+D3 single point, 9 runs (spin-polarised, light settings): from 9 s (4 atoms, 9×9×9 k-mesh) to 4.0 min (8 atoms, 432 k-points) on 4 vCPUs (Intel Xeon), summing to 12 min.", "PBE+D3 single point (16 atoms, 216 k-points, spin-polarised, light settings): 37 s on 16 vCPUs (AMD EPYC).", "PBE+D3 single point with band energies (4 atoms, 17×17×17 k-mesh, bands at 145 k-points, spin-polarised): 21 s on 4 vCPUs (Intel Xeon).", "s-dftd3, D3 dispersion energies at several volumes (4 atoms): 2 s on 4 vCPUs (Intel Xeon).", "Together these used 75 vCPU-minutes."]}}